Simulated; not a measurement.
{"formula": "Th6PSe3S2", "space_group": "C2/m", "property": "relaxed structure and formation energy", "method": {"name": "r²SCAN+rVV10", "program": "our DFT code"}, "notes": ["A learned potential took the relaxation's first steps, and DFT finished it. No distortion of lower symmetry was looked for, except any that an order of spins or orbitals brings, so the crystal may be unstable against one.", "The values with spin–orbit coupling rest on a further run, with no atom moved. All the others leave it out. In our tests on ThN and ThTe, the coupling raised the formation energy by 0.01 eV per atom in our DFT code, but by 0.06 and 0.03 in VASP.", "The hull is built from a list of measured and predicted phases of these elements, in the same method. Most of those were relaxed by a learned potential and then loosely by DFT, which in a few left the potential's cell as it was.", "In our tests the cohesive energies of Th to Cm missed by up to 1 eV per atom.", "The states at the Fermi level are averaged over about 0.1 eV.", "A label such as Th1 counts that element's sites, in the structure's order.", "Our list of phases has no other structure of this formula, so none was compared.", "Thorium has no stable isotope, so this crystal is radioactive."], "values": {"formation_energy_eV_per_atom": -1.877, "energy_above_hull_meV_per_atom": 0, "cohesive_energy_eV_per_atom": 6.54, "band_gap_eV": 0.0, "states_at_fermi_level_per_eV_per_atom": 0.59, "unenhanced_sommerfeld_coefficient_mJ_per_K2_per_mol_of_atoms": 1.4, "density_g_per_cm3": 9.58, "volume_Å3_per_atom": 24.91, "magnetic_order": "none", "formation_energy_with_spin_orbit_eV_per_atom": -1.865, "band_gap_with_spin_orbit_eV": 0.0, "states_at_fermi_level_with_spin_orbit_per_eV_per_atom": 0.6, "dimensions_of_bonding": 3, "is_polar": false, "nearest_neighbours_Å": {"Th–P": 2.84, "Th–S": 2.85, "Th–Se": 2.99}, "neighbours": {"Th1": "1 P at 2.84 Å, 2 S at 2.85 Å, 3 Se (2 at 2.99 and 1 at 3.00 Å) and 9 Th at 3.94 to 4.10 Å [ThPS₂Se₃ octahedron, angles 86 to 92°]", "Th2": "1 P at 2.85 Å, 2 S at 2.85 Å, 3 Se (1 at 2.99, 1 at 3.00 and 1 at 3.01 Å) and 9 Th at 3.96 to 4.10 Å [ThPS₂Se₃ octahedron, angles 86 to 92°]", "P": "6 Th (2 at 2.84 and 4 at 2.85 Å)", "Se1": "6 Th (4 at 2.99 and 2 at 3.00 Å)", "Se2": "6 Th (2 at 2.99, 2 at 3.00 and 2 at 3.01 Å)", "S": "6 Th at 2.85 Å"}, "lowest_mixture_of_other_formulas": [{"formula": "ThS", "space_group": "Fm-3m", "share_of_atoms": 0.333, "formation_energy_eV_per_atom": -2.076, "structure_is_from": "the Materials Project"}, {"formula": "Th3PSe2", "space_group": "C2/m", "share_of_atoms": 0.333, "formation_energy_eV_per_atom": -1.785, "structure_is_from": "Alexandria"}, {"formula": "Th6PSe5", "space_group": "C2/m", "share_of_atoms": 0.333, "formation_energy_eV_per_atom": -1.767, "structure_is_from": "Alexandria"}], "energy_above_that_mixture_meV_per_atom": -1}, "structure": {"cell": {"a": 7.063, "b": 12.299, "c": 7.282, "beta": 109.09}, "sites": [["Th", "4i", 0.2567, 0, 0.7697], ["Th", "8j", 0.2438, 0.1664, 0.2319], ["P", "2a", 0, 0, 0], ["Se", "2d", 0, 0.5, 0.5], ["Se", "4h", 0, 0.1651, 0.5], ["S", "4g", 0, 0.3328, 0]], "relaxed_in": "r²SCAN+rVV10", "before_relaxation": {"source": "a calculated one from the Alexandria database", "space_group": "C2/m", "cell": {"a": 7.131, "b": 12.352, "c": 7.249, "beta": 109.15}, "sites": [["Th", "4i", 0.2563, 0, 0.7693], ["Th", "8j", 0.2442, 0.1665, 0.2322], ["P", "2a", 0, 0, 0], ["Se", "2d", 0, 0.5, 0.5], ["Se", "4h", 0, 0.1651, 0.5], ["S", "4g", 0, 0.3329, 0]]}}, "notes_on_the_results": {"notes": ["Through its 1 P, 3 Se and 2 S, each Th shares edges with 12 Th, and corners with 6 Th (Th–P/S/Se–Th 179 to 180°).", "The formation energy is relative to fcc Th, black P (measured enthalpies usually start from red P or else from white P, which lies higher), trigonal Se and orthorhombic S₈.", "No lower state came from starting with parallel or opposed spins. The first, coarse run had moments, which died in the relaxation."], "on_the_method": {"known_error": "On compounds with a large volume per atom in our tests, it missed measured formation enthalpies by 0.06 eV per atom and volumes by 1.7% on average. Its competing phases and elements may have used any of our builds. Put on one zero, their energies agreed within 0.13 meV per atom in nine of ten, but about one magnetic run in fifty ended in another state."}}, "run_times": {"relaxation_and_ground_state": ["The learned potential PET-MAD, first guess at the structure, which DFT may not use (12 atoms): 14 s on 4 vCPUs (AMD EPYC).", "Our DFT code, r²SCAN+rVV10 single point (12 atoms, 36 k-points, spin-polarised): 68 s on 4 vCPUs (Intel Xeon).", "Our DFT code, r²SCAN+rVV10 single point, 11 runs: from 7 s (12 atoms, 5×5×5 k-mesh, spin-polarised, light settings) to 57 s (24 atoms, 72 k-points, spin-polarised, light settings) on 16 vCPUs, summing to 3.8 min.", "Our DFT code, r²SCAN+rVV10 relaxation, 3 runs (12 atoms, 6 steps): from 20 s (288 k-points) to 1.7 min (135 k-points, spin-polarised) on 16 vCPUs, summing to 2.9 min.", "Our DFT code, r²SCAN+rVV10 single point with band energies (12 atoms, 180 k-points, bands at 227 k-points): 32 s on 16 vCPUs (Intel Xeon).", "Our DFT code, r²SCAN+rVV10 single point with density of states (12 atoms, 4×4×4 k-mesh, 8×8×8 k-mesh for the density of states): 41 s on 16 vCPUs (Intel Xeon).", "Our DFT code, r²SCAN+rVV10+SOC single point with density of states (12 atoms, 4×4×4 k-mesh, 8×8×8 k-mesh for the density of states): 81 s on 16 vCPUs (Intel Xeon).", "Together these used 2.6 vCPU-hours."]}}